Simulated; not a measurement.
{"material": "amorphous In₆₀Sn₂₄Si₁₆ oxide", "nominal_atomic_percent": {"In": 22.22, "O": 62.96, "Si": 5.93, "Sn": 8.89}, "how_its_cells_were_made": "The learned potential PET-MAD-S 1.6 cooled 6 melts of about 99 atoms (starting temperature 3400 to 4200 K) at 76 to 250 K/ps, with its pressure corrected to DFT's, to 45% of their starting temperature, and then to 300 K in a few ps. VASP, in r²SCAN+rVV10 without spin, then relaxed each glass's atoms and volume at 0 K. Springs kept the hot anions from pairing. So fast a quench leaves more disorder than a real glass has, and the composition may really crystallise or unmix.", "cell": "Number 6 of 6. One cell's values scatter about the glass's.", "atoms_in_the_cell": {"In": 22, "O": 61, "Si": 5, "Sn": 9}, "structure": {"method": "A learned potential's quench, last relaxed in r²SCAN+rVV10 by our DFT code.", "cubic_cell_side_angstrom": 10.906, "positions_angstrom": {"In": [[2.56, 3.83, 6.18], [0.26, 2.73, 3.23], [3.83, 2.44, 2.55], [2.55, 7.33, 7.84], [7.66, 7.86, 8.57], [5.29, 5.51, 7.62], [6.41, 2.32, 0.87], [8.25, 4.3, 2.95], [1.34, 7.53, 0.12], [2.88, 5.23, 3.19], [5.29, 8.58, 5.78], [8.19, 7.77, 1.25], [2.08, 7.74, 4.64], [9.16, 2.22, 9.56], [0.07, 1.9, 6.59], [8.45, 4.2, 7.21], [5.81, 1.59, 7.79], [10.76, 5.53, 5.41], [10.86, 9.94, 9.25], [3.1, 10.76, 4.75], [1.93, 0.07, 0.98], [3.98, 5.45, 10.9]], "O": [[6.77, 1.52, 9.61], [7.14, 8.58, 6.71], [5.91, 8.09, 1.59], [2.6, 4.05, 10.17], [9.8, 8.4, 8.24], [5.44, 6.4, 5.75], [3.23, 0.44, 2.62], [5.78, 1.23, 5.77], [1.48, 3.03, 7.76], [2.06, 5.64, 5.08], [10.24, 7.09, 1.15], [10.32, 4.72, 2.61], [8.62, 9.76, 0.99], [0.69, 9.48, 0.22], [3.75, 9.85, 0.5], [2.76, 1.18, 6.25], [0.89, 7.61, 6.56], [0.54, 3.49, 5.19], [3.98, 2.36, 8.58], [4.88, 9.91, 4.06], [9.59, 10.08, 3.51], [7.45, 6.05, 7.54], [0.73, 0.43, 7.99], [0.28, 1.08, 1.79], [1.35, 9.64, 4.03], [6.23, 3.64, 6.87], [1.58, 6.08, 1.67], [9.08, 0.06, 9.35], [2.07, 3.42, 2.47], [6.71, 7.89, 4.17], [3.25, 8.9, 6.0], [4.61, 5.12, 1.93], [4.68, 7.65, 8.17], [9.04, 2.3, 3.16], [9.11, 2.24, 7.41], [9.43, 7.3, 5.8], [10.42, 5.02, 7.46], [3.42, 7.37, 10.58], [8.4, 1.51, 0.62], [10.71, 3.36, 10.21], [2.36, 9.31, 8.84], [10.4, 9.75, 6.0], [6.17, 0.18, 1.16], [3.77, 7.19, 3.42], [5.83, 2.24, 2.95], [4.6, 10.66, 8.4], [3.87, 3.45, 4.6], [0.21, 6.93, 3.74], [6.41, 4.68, 3.96], [2.38, 1.24, 10.16], [4.36, 2.6, 0.42], [0.27, 0.96, 4.71], [6.49, 9.11, 9.82], [1.17, 6.43, 9.29], [5.69, 5.1, 9.76], [3.21, 5.3, 7.6], [7.82, 6.58, 10.36], [7.25, 4.22, 0.85], [8.07, 4.06, 9.31], [7.72, 6.26, 2.49], [8.66, 4.96, 5.16]], "Si": [[3.33, 2.58, 10.05], [10.83, 10.3, 4.52], [7.27, 5.02, 10.32], [10.32, 8.29, 6.68], [0.05, 6.19, 2.3]], "Sn": [[4.98, 9.81, 2.1], [9.3, 0.53, 2.11], [7.52, 6.73, 5.58], [5.72, 6.54, 3.01], [2.72, 0.45, 8.14], [4.36, 9.0, 9.64], [7.46, 10.71, 10.51], [0.78, 4.49, 8.97], [5.82, 3.01, 4.91]]}}, "density": {"method": "The volume that VASP's r²SCAN+rVV10 gave after the learned potential's quench.", "known_error": "It was 4% from the measured density (root mean square) in 45 oxide glasses and dense films.", "g_per_cm3": 6.03}, "thermal_conductivity": {"method": "Calculated by the harmonic theory of Allen and Feldman, in r²SCAN+rVV10 without spin, by our plane-wave PAW DFT code. That relaxed the cell's atoms again at its volume, to 0.003 eV/Å, and found its force constants by perturbation theory, at 500 eV and Γ. They were interpolated to 4×4×4 wavevectors, with the long-ranged forces of the Born charges. A mode's diffusivity sums its couplings to the others by the heat flux, and we gave that sum's delta function a Gaussian's standard deviation of 1.1 meV, which is four spacings of the lower half of the modes. The modes have Bose–Einstein statistics, and the structure is frozen at every temperature. Anharmonicity, the long free paths of sound waves, any electrons' heat and a film's interfaces are left out.", "known_error": "It usually reads low, and it failed its check on films. For about 55 bulk oxide glasses at room temperature, it gave a median 0.8 of the measured value, and 0.65 to 1.1 for eight in ten. About a quarter of those were measured as diffusivities, which we multiplied by our own heat capacities. For 19 oxide and nitride films the median was 0.8 too, but that range was 0.5 to 1.6, and it predicted the changes between one laboratory's films no better than assuming none. In–Zn and In–Ga–Zn oxides read 0.45 to 0.75, and no oxide of Hf or Zr could be checked. Other temperatures are nearly unchecked, and the cold values can be much lower still, as Si₃N₄'s was at 100 K.", "at_300_k_w_per_m_k": 0.668, "along_x_y_and_z_at_300_k_w_per_m_k": [0.694, 0.677, 0.633], "by_temperature_w_per_m_k": {"100 K": 0.384, "150 K": 0.496, "200 K": 0.575, "250 K": 0.629, "300 K": 0.668, "400 K": 0.715, "500 K": 0.741, "600 K": 0.756}}, "dielectric_response": {"method": "Perturbation theory in r²SCAN+rVV10 by our DFT code, on a shifted 2×2×2 mesh, with the ions' part from the harmonic modes at Γ. One soft mode can dominate that part in a cell.", "known_error": "These weren't themselves checked against measurements. In 356 oxide cells both constants were a median 2% above those of a method in VASP, whose static constant erred by about 25% against measured oxides. That one was 1.6 to 1.8 times too high for five of nine films with much La or Zr, and only 0.4 to 0.6 of the four highest measured constants, those of Nb₂O₅, SrTa₂O₆, LaLuO₃ and a bismuth borate.", "electronic_dielectric_constant": 3.99, "static_dielectric_constant": 14.3, "mean_born_charges_e": {"In": 3.25, "O": -2.02, "Si": 3.31, "Sn": 3.9}}, "notes_on_the_results": {"remarks": ["1 of the 6 melts showed Bragg peaks at first, and ended amorphous only when cooled again, faster."]}, "run_times": ["r²SCAN+rVV10 relaxation, perturbation theory with a field and Allen–Feldman sums in our DFT code (97 atoms): 628 s on 16 vCPUs (AMD EPYC)."]}